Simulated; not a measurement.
{"formula": "VS2", "space_group": "P6_3/mmc", "property": "Bader charges", "method": {"name": "r²SCAN+rVV10, with Bader's analysis of the density", "program": "our DFT code", "known_error": "In our tests on over 100 crystals, our DFT code's and VASP's mean charges of an element differed by 0.01 e in the median, and by about 0.3 e at most, in perchlorates, where our DFT code's match a calculation with all the electrons."}, "notes": ["A Bader charge is not an oxidation state: in a salt it's usually smaller, and in an alloy it also counts how the atoms share the space.", "Our own script averages the atoms' charges, and gives any maximum of the density on a bond between two like atoms of a non-metal or metalloid to those atoms.", "The remaining notes are on the crystal's structure and ground state.", "r²SCAN+rVV10 can choose the wrong magnetic order, or give one to a crystal that really has none."], "caution": "The crystal's structure or ground state is in some doubt; see the notes after the results.", "values": {"mean_charges_e": {"V": 1.51, "S": -0.76}, "mean_basin_volumes_Å3": {"V": 8.8, "S": 22.2}}, "structure": {"cell": {"a": 3.174, "c": 12.196}, "sites": [["V", "2c", "1/3", "2/3", 0.25], ["S", "4f", "1/3", "2/3", 0.6286]], "relaxed_in": "r²SCAN+rVV10", "starting_structure": "a calculated one from the Alexandria database"}, "ground_state": {"method": "r²SCAN+rVV10", "program": "our DFT code", "energy_above_hull_meV_per_atom": 14, "magnetic_order": "antiferromagnetic"}, "notes_on_the_results": {"notes": ["The remaining notes are on the crystal's structure and ground state.", "Calculated moments can open a gap as narrow as this crystal's in one that is really a metal, as r²SCAN's do in TaSe₂, though a real gap may also be wider."]}, "run_times": {"this_property": ["Our DFT code, r²SCAN+rVV10 single point with Bader charges (6 atoms, 432 k-points, spin-polarised): 28 s on 4 vCPUs (AMD EPYC)."]}}